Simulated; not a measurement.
{"formula": "CoNi2", "space_group": "C2/m", "property": "magnetocrystalline anisotropy and orbital moments", "method": {"name": "r²SCAN with spin–orbit coupling, in the projected form, by second variation, summed by tetrahedra, without the spins' canting", "program": "dft", "known_error": "On 20 ferromagnetic metals in our tests, given their measured structures and orders, it had the measured easy direction for 16 and the anisotropy constant within a factor of two for 10, but another order can reverse its sign. r²SCAN has no unique form for spins that can tilt. On 60 random magnets with small cells, in the DFT code but with smearing, older PAW data and coarser k-meshes, the spin–orbit part in its multicollinear form, which we trust less, differed from the projected form's by a median of 21%, and had the other sign for 6."}, "notes": ["The anisotropy field is 2K/M, the magnetic hardness is √(K/μ₀M²), and the bound on the energy product is for a coercivity as large as that field.", "The anisotropy is for 0 K, and includes the dipolar energy. We haven't tested the orbital moments against measurements.", "An element's sites are numbered as they come in the structure.", "The remaining notes are on the crystal's structure and ground state.", "r²SCAN puts the magnetic metals Cr, Fe and Co too low in energy beside many of their compounds, so one that has been made can seem unstable, most of all where that element is among its competing phases.", "r²SCAN can give a metal moments that are too large, or that the real one lacks, and can choose the wrong order."], "structure": {"cell": {"a": 8.197, "b": 2.445, "c": 7.018, "beta": 115.68}, "sites": [["Co", "4i", 0.3322, 0, 0.1676], ["Ni", "2a", 0, 0, 0], ["Ni", "2c", 0, 0, 0.5], ["Ni", "4i", 0.334, 0, 0.6672]], "relaxed_in": "r²SCAN", "starting_structure": "a calculated one from the Alexandria database"}, "values": {"anisotropy_constant_MJ_per_m3": 0.45, "anisotropy_energy_meV_per_magnetic_atom": 0.03, "easy_axis": "[1 0 −0.20]", "hard_axis": "b", "direction_is_clear_of_the_k_point_error": true, "anisotropy_field_T": 0.95, "magnetic_hardness_parameter": 0.63, "bound_on_the_energy_product_kJ_per_m3": 282, "spin_magnetisation_T": 1.19, "orbital_moments_μB": {"spins along [1 0 −0.20]": {"Co": 0.085, "Ni1": 0.049, "Ni2": 0.047, "Ni3": 0.048}, "spins along [0.48 0 1]": {"Co": 0.084, "Ni1": 0.045, "Ni2": 0.049, "Ni3": 0.047}}}, "ground_state": {"method": "r²SCAN", "program": "dft", "energy_above_hull_meV_per_atom": 24, "magnetic_order": "ferromagnetic"}, "notes_on_the_results": {"notes": ["Spin–orbit coupling is added to the collinear state by second variation. In r²SCAN the spin moments within atomic spheres are Co 1.98, Ni1 0.77, Ni2 0.74, Ni3 0.77 μB. The magnetic atoms are taken to be those of Co, Ni1, Ni2 and Ni3.", "The easiest direction is [1 0 −0.20]. Spins along [0.48 0 1] cost 0.0296 meV per magnetic atom more, and along b, the hardest, 0.0730. The barrier between the first two is K = 0.45 MJ/m³, to within about 0.05 from the k-points and how they are summed.", "In meV per magnetic atom, the energy along [0.48 0 1] less that along [1 0 −0.20] is made of +0.0325 from spin–orbit coupling in second variation with smearing, −0.0006 from removing the smearing and −0.0024 from the dipolar fields between the atoms (without a sample's shape). Half the change in each element's spin–orbit energy is Co +0.0245, Ni +0.0083. That splits what two elements cause together equally between them, and would add up to the first part if second order were exact.", "Orbital moments are means over a site's atoms, projected on orthogonalised (Löwdin) atomic orbitals, in second variation, and positive where parallel to the atom's spin.", "The dipolar part is summed over the spin density of the run without spin–orbit coupling. It leaves out each atom's field on itself, taking an atom to be all the points that lie nearest to it. With touching spheres as the atoms, it would be −0.0023 meV per magnetic atom, in place of −0.0024.", "In its projected form, r²SCAN sees the spin density only along the direction that is being tested, so a tilt of the spins away from that direction has no exchange field. Symmetry lets the spins cant when they lie along some of these directions. The projected form leaves out the energy of that canting, which can exceed the whole anisotropy, and reverse its sign.", "The finest k-mesh has 4,800 points. The directions' energies are summed on it by tetrahedra, which have no smearing but converge more slowly with the k-mesh. The density, the spin and orbital moments and the elements' shares have a Gaussian smearing of 0.1 eV. The PAW data and the cutoff, of 561 eV, are the defaults of the DFT code.", "The remaining notes are on the crystal's structure and ground state.", "Another structure of this formula, one from Alexandria in space group Immm, lies 18 meV per atom below the crystal."]}, "run_times": {"this_property": ["r²SCAN single point (6 atoms, 600 k-points, spin-polarised): 23 s on 4 vCPUs (Intel Xeon).", "NumPy and SciPy, dipolar sum over the spin density: 2 s on 4 vCPUs (Intel Xeon).", "r²SCAN single point with force-theorem magnetic anisotropy, continued from the converged state (6 atoms, 600 k-points, 4,800-point k-mesh for the non-self-consistent bands, spin-polarised): 4.8 min on 4 vCPUs (Intel Xeon).", "Together these used 21 vCPU-minutes."]}}